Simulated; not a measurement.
{"formula": "SrAg6Al6", "space_group": "Immm", "property": "orbital make-up of the electronic states", "method": {"name": "r²SCAN, with Löwdin's projections of the states", "program": "our DFT code", "known_error": "In our tests on 61 crystals, our DFT code and VASP agreed within 0.05 eV on a centre and 1 point on a share nine times in ten, but another choice of orbitals often changes a share by 10 to 60% of itself, and typically moves a centre by 0.1 eV, or by 0.3 for an early metal's d and 0.7 for a metal's p."}, "notes": ["Our DFT code projects the states on free atoms' orbitals, made orthogonal by Löwdin's method, and our own script averages over energy, so counts and shares are approximate.", "A shell's centre is the mean energy of the middle 80% of its filled states, over all its element's atoms, and its marks are the means around their 10% and 90% points. Its count includes its share of the bonds, so a formally empty shell has one too.", "Energies are from the Fermi level, and states are counted down to −12 eV, or −17 for Al 3p. A shell may have gaps between its marks, so its centre is a mean and needn't be a level. Weight in a distant band can pull a mark far out, and the centre too.", "Densities of states are of both spins, and are converged to about 5%, except beside narrow peaks and in dips. Those at the Fermi level are averaged over about 0.1 eV, so beside a steep edge they take in its tail.", "The rest of the states lies in shells that aren't named, such as most elements' outer s, or in no orbital, as between the atoms. Most metals' empty p shells aren't projected on, so their neighbours' counts and shares take in part of that weight.", "The empty d shell of Sr is projected on for the shares, and not for the counts.", "The d shell of Sr is wide enough to take in part of the neighbours' states, so its weight at the Fermi level can be too high."], "structure": {"cell": {"a": 5.392, "b": 9.167, "c": 9.463}, "sites": [["Sr", "2a", 0, 0, 0], ["Ag", "4g", 0, 0.342, 0], ["Ag", "4i", 0, 0, 0.3481], ["Ag", "4j", 0.5, 0, 0.2008], ["Al", "4h", 0, 0.2645, 0.5], ["Al", "8k", 0.25, 0.25, 0.25]], "relaxed_in": "r²SCAN", "starting_structure": "a calculated one from the Alexandria database"}, "values": {"filled_shells": {"Ag 4d": {"electrons_per_atom": 9.8, "centre_eV": -5.55, "lower_mark_eV": -6.5, "upper_mark_eV": -4.4}, "Al 3p": {"electrons_per_atom": 2.6, "centre_eV": -3.76, "lower_mark_eV": -7.7, "upper_mark_eV": -0.8}}, "states_at_the_fermi_level_per_eV_per_atom": 0.24, "mean_states_per_eV_per_atom_in_ranges_from_the_fermi_level": {"−1.5 to 0 eV": 0.3, "−0.3 to 0 eV": 0.29, "0 to 0.3 eV": 0.25, "0 to 1.5 eV": 0.3}, "shares_at_the_fermi_level_percent": {"Al 3p": 46, "Sr 4d": 13, "Ag 4d": 9, "the rest": 33}, "states_at_the_fermi_level_per_eV_per_atom_of_its_element": {"Sr 4d": 0.41, "Ag 4d": 0.044, "Al 3p": 0.24}}, "ground_state": {"method": "r²SCAN", "program": "our DFT code", "energy_above_hull_meV_per_atom": 17, "magnetic_order": "none"}, "notes_on_the_results": {"notes": ["Within 1.5 eV of the Fermi level the density of states, per eV and atom and averaged over about 0.1 eV, is highest (0.39) at +0.70 eV. Within 1.5 eV of the Fermi level it is lowest (0.24) at the Fermi level."]}, "run_times": {"this_property": ["Our DFT code, r²SCAN single point with density of states, 2 runs (13 atoms, 8×8×8 k-mesh, 14×14×14 k-mesh for the density of states): 47 to 54 s each on 16 vCPUs (AMD EPYC).", "Of these, the runs added for the analysis of the shells (methods run: r²SCAN) used 13 vCPU-minutes.", "Of these, the runs added for the analysis of the Fermi level (methods run: r²SCAN) used 14 vCPU-minutes.", "A calculation may also rest on runs that weren't added for it."]}}